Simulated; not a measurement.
{"material": "Si₀.₈₄₃₇₅Ge₀.₁₅₆₂₅/Si₀.₉₆₈₇₅Sn₀.₀₃₁₂₅ on Si(110)", "family": "junctions of silicon, germanium and tin", "design": {"substrate": "Si", "face": "110", "first": "Si0.84375Ge0.15625", "second": "Si0.96875Sn0.03125"}, "junction": "Si₀.₈₄₃₇₅Ge₀.₁₅₆₂₅/Si₀.₉₆₈₇₅Sn₀.₀₃₁₂₅ on Si(110)", "substrate": "Si", "face": "110", "method": "VASP. Each layer is strained to the substrate's lattice and relaxed in r²SCAN+rVV10. Its band edges are HSE06's, plus the shift that spin–orbit coupling gives the valence edge in r²SCAN. A superlattice of the two, relaxed in r²SCAN, lines them up. An alloy's conduction edge is the centre of its lowest unfolded valley. Its valence edge comes from the centre of its cell's three top levels, split again by the standard three-band formula, with its parents' calculated splitting under this strain and the cell's own strength of spin–orbit coupling.", "check_against_measurements": {"summary": "Against 19 measured junctions on (001), the barrier for holes missed by 0.10 eV on average, which passed narrowly. Most were measured by only one laboratory each, 17 have pure silicon as one side, and only three differ in tin, by up to 10%. The four barriers for electrons all join silicon to alloys with at most 35% germanium, so those in germanium-rich or tin alloys are unchecked, as are junctions of germanium with its tin alloys, the (110) face and the gaps.", "properties": {"barrier for holes": {"bar": "met", "least_change_taken_as_resolved": "0.2 eV"}, "barrier for electrons": {"bar": "missed, with only four measured junctions against the six needed, though those were 0.05 eV off on average", "least_change_taken_as_resolved": "0.2 eV"}}}, "limits": "The atoms are at rest and the interfaces abrupt. Each layer is taken as coherent and uniform, whether or not it could be grown so. This method's gaps are mostly too small, by up to about 0.3 eV in cubic III–V compounds, 0.5 in cubic II–VI ones and 0.9 in ZnO, so it can close a narrow gap that is really open. Against the centre of the top levels in cells of 256 atoms, in r²SCAN without spin–orbit coupling, an alloy's valence edge was mostly within 0.04 eV, but up to 0.12 too low in alloys of very unlike anions, whose highest, partly localised level lay up to 0.18 above it. The small cell also mixes the valleys, so the conduction edge can lie 0.3 eV above the cell's lowest level, and is then uncertain by about 0.1.", "definition": "A barrier is the step in energy that a carrier meets in passing from the first layer into the second, as the mean of the superlattice's two interfaces. For electrons it is the second layer's conduction edge less the first's, and for holes the first layer's valence edge less the second's.", "barriers_eV": {"HSE06": {"electrons": -0.068, "holes": 0.023}, "HSE06 with spin–orbit coupling": {"electrons": -0.068, "holes": 0.023}}, "alignment_as_calculated": "of type II, with electrons in the second layer and holes in the first, whose edges lie 0.93 eV apart, though its smaller barrier is near enough to zero for the method's error to change the type", "first_layer": {"material": "Si0.84375Ge0.15625", "cell": "one special quasirandom structure of 32 atoms", "unstrained_a_by_Vegards_law_A": 5.466, "mean_strain_in_plane_percent": -0.62, "strain_along_growth_axis_percent": 0.2, "mean_tensile_stress_in_plane_GPa": -1.2, "mean_bond_lengths_A": {"Ge–Ge": 2.423, "Si–Ge": 2.382, "Si–Si": 2.348}, "band_gap_eV": {"HSE06": 1.017, "HSE06 with spin–orbit coupling": 0.993}, "HSE06_valleys_above_conduction_edge_eV": {"Δ": [0.05, 0.05, 0.0], "X": [0.14, 0.13, 0.08], "L": [1.02, 1.02, 0.92, 0.93], "Γ": [2.12]}, "splitting_of_top_two_valence_bands_from_its_parents_under_this_strain_eV": 0.04, "small_cells_own_highest_level_above_the_valence_edge_eV": -0.005, "structure_before_relaxing": {"cell_A": [[7.682, 0.0, 0.0], [0.0, 10.864, 0.0], [0.0, 0.0, 7.759]], "symbols": ["Si", "Si", "Si", "Si", "Ge", "Si", "Si", "Si", "Si", "Si", "Si", "Si", "Si", "Si", "Si", "Si", "Si", "Si", "Si", "Ge", "Si", "Ge", "Si", "Si", "Si", "Si", "Si", "Ge", "Si", "Si", "Si", "Ge"], "positions_A": [[0.0, 0.0, 0.97], [0.0, 1.358, 2.91], [1.92, 2.716, 2.91], [1.92, 4.074, 0.97], [0.0, 0.0, 4.849], [0.0, 1.358, 6.789], [1.92, 2.716, 6.789], [1.92, 4.074, 4.849], [0.0, 5.432, 0.97], [0.0, 6.79, 2.91], [1.92, 8.148, 2.91], [1.92, 9.506, 0.97], [0.0, 5.432, 4.849], [0.0, 6.79, 6.789], [1.92, 8.148, 6.789], [1.92, 9.506, 4.849], [3.841, 0.0, 0.97], [3.841, 1.358, 2.91], [5.762, 2.716, 2.91], [5.762, 4.074, 0.97], [3.841, 0.0, 4.849], [3.841, 1.358, 6.789], [5.762, 2.716, 6.789], [5.762, 4.074, 4.849], [3.841, 5.432, 0.97], [3.841, 6.79, 2.91], [5.762, 8.148, 2.91], [5.762, 9.506, 0.97], [3.841, 5.432, 4.849], [3.841, 6.79, 6.789], [5.762, 8.148, 6.789], [5.762, 9.506, 4.849]]}, "structure_after_relaxing": {"cell_A": [[7.682, 0.0, 0.0], [0.0, 10.864, 0.0], [0.0, 0.0, 7.745]], "symbols": ["Si", "Si", "Si", "Si", "Ge", "Si", "Si", "Si", "Si", "Si", "Si", "Si", "Si", "Si", "Si", "Si", "Si", "Si", "Si", "Ge", "Si", "Ge", "Si", "Si", "Si", "Si", "Si", "Ge", "Si", "Si", "Si", "Ge"], "positions_A": [[0.024, 0.023, 0.969], [0.01, 1.38, 2.884], [1.923, 2.734, 2.901], [1.92, 4.082, 0.972], [0.029, 0.02, 4.841], [0.011, 1.381, 6.798], [1.901, 2.754, 6.78], [1.917, 4.076, 4.837], [0.027, 5.455, 0.971], [0.011, 6.782, 2.908], [1.921, 8.148, 2.904], [1.918, 9.501, 0.972], [0.004, 5.434, 4.837], [0.011, 6.783, 6.774], [1.925, 8.154, 6.777], [1.94, 9.479, 4.837], [3.817, 0.002, 0.992], [3.829, 1.358, 2.907], [5.758, 2.703, 2.925], [5.762, 4.08, 0.972], [3.813, -0.004, 4.816], [3.83, 1.358, 6.774], [5.781, 2.723, 6.757], [5.765, 4.074, 4.837], [3.814, 5.449, 0.968], [3.83, 6.777, 2.904], [5.762, 8.101, 2.9], [5.765, 9.498, 0.972], [3.837, 5.428, 4.841], [3.83, 6.777, 6.777], [5.758, 8.107, 6.781], [5.74, 9.476, 4.837]]}}, "second_layer": {"material": "Si0.96875Sn0.03125", "cell": "one special quasirandom structure of 32 atoms", "unstrained_a_by_Vegards_law_A": 5.466, "mean_strain_in_plane_percent": -0.62, "strain_along_growth_axis_percent": 0.28, "mean_tensile_stress_in_plane_GPa": -1.3, "mean_bond_lengths_A": {"Si–Si": 2.35, "Si–Sn": 2.511}, "band_gap_eV": {"HSE06": 0.971, "HSE06 with spin–orbit coupling": 0.948}, "HSE06_valleys_above_conduction_edge_eV": {"Δ": [0.07, 0.07, 0.0], "X": [0.17, 0.17, 0.08], "L": [1.16, 1.16, 1.05, 1.05], "Γ": [2.1]}, "splitting_of_top_two_valence_bands_from_its_parents_under_this_strain_eV": 0.041, "small_cells_own_highest_level_above_the_valence_edge_eV": 0.004, "structure_before_relaxing": {"cell_A": [[7.682, 0.0, 0.0], [0.0, 10.864, 0.0], [0.0, 0.0, 7.759]], "symbols": ["Si", "Si", "Si", "Si", "Si", "Si", "Si", "Si", "Si", "Si", "Si", "Si", "Si", "Si", "Si", "Si", "Si", "Si", "Si", "Si", "Si", "Si", "Si", "Si", "Si", "Si", "Si", "Si", "Si", "Sn", "Si", "Si"], "positions_A": [[0.0, 0.0, 0.97], [0.0, 1.358, 2.91], [1.92, 2.716, 2.91], [1.92, 4.074, 0.97], [0.0, 0.0, 4.849], [0.0, 1.358, 6.789], [1.92, 2.716, 6.789], [1.92, 4.074, 4.849], [0.0, 5.432, 0.97], [0.0, 6.79, 2.91], [1.92, 8.148, 2.91], [1.92, 9.506, 0.97], [0.0, 5.432, 4.849], [0.0, 6.79, 6.789], [1.92, 8.148, 6.789], [1.92, 9.506, 4.849], [3.841, 0.0, 0.97], [3.841, 1.358, 2.91], [5.762, 2.716, 2.91], [5.762, 4.074, 0.97], [3.841, 0.0, 4.849], [3.841, 1.358, 6.789], [5.762, 2.716, 6.789], [5.762, 4.074, 4.849], [3.841, 5.432, 0.97], [3.841, 6.79, 2.91], [5.762, 8.148, 2.91], [5.762, 9.506, 0.97], [3.841, 5.432, 4.849], [3.841, 6.79, 6.789], [5.762, 8.148, 6.789], [5.762, 9.506, 4.849]]}, "structure_after_relaxing": {"cell_A": [[7.682, 0.0, 0.0], [0.0, 10.864, 0.0], [0.0, 0.0, 7.751]], "symbols": ["Si", "Si", "Si", "Si", "Si", "Si", "Si", "Si", "Si", "Si", "Si", "Si", "Si", "Si", "Si", "Si", "Si", "Si", "Si", "Si", "Si", "Si", "Si", "Si", "Si", "Si", "Si", "Si", "Si", "Sn", "Si", "Si"], "positions_A": [[0.0, 0.03, 0.988], [0.0, 1.353, 2.907], [1.901, 2.691, 2.907], [1.9, 4.043, 0.988], [0.0, 0.03, 4.826], [-0.0, 1.357, 6.783], [1.921, 2.718, 6.783], [1.9, 4.043, 4.826], [-0.0, 5.439, 0.971], [-0.0, 6.787, 2.907], [1.918, 8.148, 2.907], [1.902, 9.531, 0.988], [-0.0, 5.439, 4.843], [-0.0, 6.793, 6.783], [1.807, 8.251, 6.783], [1.902, 9.531, 4.826], [3.841, 0.004, 0.969], [3.841, 1.354, 2.907], [5.781, 2.691, 2.907], [5.782, 4.043, 0.988], [3.841, 0.004, 4.845], [3.841, 1.355, 6.783], [5.761, 2.718, 6.783], [5.782, 4.043, 4.826], [3.841, 5.335, 1.085], [3.841, 6.783, 2.907], [5.764, 8.148, 2.907], [5.78, 9.531, 0.988], [3.841, 5.335, 4.729], [3.841, 6.783, 6.783], [5.875, 8.251, 6.783], [5.78, 9.531, 4.826]]}}, "superlattice_before_relaxing": {"cell_A": [[7.682, 0.0, 0.0], [0.0, 10.864, 0.0], [0.0, 0.0, 30.993]], "symbols": ["Si", "Si", "Si", "Si", "Ge", "Si", "Si", "Si", "Si", "Si", "Si", "Si", "Si", "Si", "Si", "Si", "Si", "Si", "Si", "Ge", "Si", "Ge", "Si", "Si", "Si", "Si", "Si", "Ge", "Si", "Si", "Si", "Ge", "Si", "Si", "Si", "Si", "Ge", "Si", "Si", "Si", "Si", "Si", "Si", "Si", "Si", "Si", "Si", "Si", "Si", "Si", "Si", "Ge", "Si", "Ge", "Si", "Si", "Si", "Si", "Si", "Ge", "Si", "Si", "Si", "Ge", "Si", "Si", "Si", "Si", "Si", "Si", "Si", "Si", "Si", "Si", "Si", "Si", "Si", "Si", "Si", "Si", "Si", "Si", "Si", "Si", "Si", "Si", "Si", "Si", "Si", "Si", "Si", "Si", "Si", "Sn", "Si", "Si", "Si", "Si", "Si", "Si", "Si", "Si", "Si", "Si", "Si", "Si", "Si", "Si", "Si", "Si", "Si", "Si", "Si", "Si", "Si", "Si", "Si", "Si", "Si", "Si", "Si", "Si", "Si", "Si", "Si", "Sn", "Si", "Si"], "positions_A": [[0.024, 0.023, 0.969], [0.01, 1.38, 2.884], [1.923, 2.734, 2.901], [1.92, 4.082, 0.972], [0.029, 0.02, 4.841], [0.011, 1.381, 6.798], [1.901, 2.754, 6.78], [1.917, 4.076, 4.837], [0.027, 5.455, 0.971], [0.011, 6.782, 2.908], [1.921, 8.148, 2.904], [1.918, 9.501, 0.972], [0.004, 5.434, 4.837], [0.011, 6.783, 6.774], [1.925, 8.154, 6.777], [1.94, 9.479, 4.837], [3.817, 0.002, 0.992], [3.829, 1.358, 2.907], [5.758, 2.703, 2.925], [5.762, 4.08, 0.972], [3.813, 10.86, 4.816], [3.83, 1.358, 6.774], [5.781, 2.723, 6.757], [5.765, 4.074, 4.837], [3.814, 5.449, 0.968], [3.83, 6.777, 2.904], [5.762, 8.101, 2.9], [5.765, 9.498, 0.972], [3.837, 5.428, 4.841], [3.83, 6.777, 6.777], [5.758, 8.107, 6.781], [5.74, 9.476, 4.837], [0.024, 0.023, 8.714], [0.01, 1.38, 10.629], [1.923, 2.734, 10.646], [1.92, 4.082, 8.717], [0.029, 0.02, 12.586], [0.011, 1.381, 14.543], [1.901, 2.754, 14.526], [1.917, 4.076, 12.583], [0.027, 5.455, 8.717], [0.011, 6.782, 10.653], [1.921, 8.148, 10.649], [1.918, 9.501, 8.717], [0.004, 5.434, 12.583], [0.011, 6.783, 14.519], [1.925, 8.154, 14.522], [1.94, 9.479, 12.582], [3.817, 0.002, 8.737], [3.829, 1.358, 10.652], [5.758, 2.703, 10.67], [5.762, 4.08, 8.717], [3.813, 10.86, 12.562], [3.83, 1.358, 14.519], [5.781, 2.723, 14.503], [5.765, 4.074, 12.583], [3.814, 5.449, 8.713], [3.83, 6.777, 10.65], [5.762, 8.101, 10.645], [5.765, 9.498, 8.717], [3.837, 5.428, 12.586], [3.83, 6.777, 14.522], [5.758, 8.107, 14.527], [5.74, 9.476, 12.582], [0.0, 0.03, 16.478], [0.0, 1.353, 18.397], [1.901, 2.691, 18.397], [1.9, 4.043, 16.478], [0.0, 0.03, 20.317], [0.0, 1.357, 22.273], [1.921, 2.718, 22.273], [1.9, 4.043, 20.316], [0.0, 5.439, 16.462], [0.0, 6.787, 18.397], [1.918, 8.148, 18.397], [1.902, 9.531, 16.479], [0.0, 5.439, 20.333], [0.0, 6.793, 22.273], [1.807, 8.251, 22.273], [1.902, 9.531, 20.316], [3.841, 0.004, 16.459], [3.841, 1.354, 18.397], [5.781, 2.691, 18.397], [5.782, 4.043, 16.478], [3.841, 0.004, 20.335], [3.841, 1.355, 22.273], [5.761, 2.718, 22.273], [5.782, 4.043, 20.316], [3.841, 5.335, 16.576], [3.841, 6.783, 18.397], [5.764, 8.148, 18.397], [5.78, 9.531, 16.479], [3.841, 5.335, 20.219], [3.841, 6.783, 22.273], [5.875, 8.251, 22.273], [5.78, 9.531, 20.316], [0.0, 0.03, 24.23], [0.0, 1.353, 26.149], [1.901, 2.691, 26.149], [1.9, 4.043, 24.23], [0.0, 0.03, 28.068], [0.0, 1.357, 30.025], [1.921, 2.718, 30.025], [1.9, 4.043, 28.068], [0.0, 5.439, 24.213], [0.0, 6.787, 26.149], [1.918, 8.148, 26.149], [1.902, 9.531, 24.23], [0.0, 5.439, 28.085], [0.0, 6.793, 30.025], [1.807, 8.251, 30.025], [1.902, 9.531, 28.067], [3.841, 0.004, 24.211], [3.841, 1.354, 26.149], [5.781, 2.691, 26.149], [5.782, 4.043, 24.23], [3.841, 0.004, 28.087], [3.841, 1.355, 30.025], [5.761, 2.718, 30.025], [5.782, 4.043, 28.068], [3.841, 5.335, 24.327], [3.841, 6.783, 26.149], [5.764, 8.148, 26.149], [5.78, 9.531, 24.23], [3.841, 5.335, 27.971], [3.841, 6.783, 30.025], [5.875, 8.251, 30.025], [5.78, 9.531, 28.067]]}, "superlattice_after_relaxing": {"cell_A": [[7.682, 0.0, 0.0], [0.0, 10.864, 0.0], [0.0, 0.0, 30.993]], "symbols": ["Si", "Si", "Si", "Si", "Ge", "Si", "Si", "Si", "Si", "Si", "Si", "Si", "Si", "Si", "Si", "Si", "Si", "Si", "Si", "Ge", "Si", "Ge", "Si", "Si", "Si", "Si", "Si", "Ge", "Si", "Si", "Si", "Ge", "Si", "Si", "Si", "Si", "Ge", "Si", "Si", "Si", "Si", "Si", "Si", "Si", "Si", "Si", "Si", "Si", "Si", "Si", "Si", "Ge", "Si", "Ge", "Si", "Si", "Si", "Si", "Si", "Ge", "Si", "Si", "Si", "Ge", "Si", "Si", "Si", "Si", "Si", "Si", "Si", "Si", "Si", "Si", "Si", "Si", "Si", "Si", "Si", "Si", "Si", "Si", "Si", "Si", "Si", "Si", "Si", "Si", "Si", "Si", "Si", "Si", "Si", "Sn", "Si", "Si", "Si", "Si", "Si", "Si", "Si", "Si", "Si", "Si", "Si", "Si", "Si", "Si", "Si", "Si", "Si", "Si", "Si", "Si", "Si", "Si", "Si", "Si", "Si", "Si", "Si", "Si", "Si", "Si", "Si", "Sn", "Si", "Si"], "positions_A": [[0.024, 0.076, 0.994], [0.008, 1.383, 2.93], [1.912, 2.728, 2.927], [1.899, 4.04, 0.979], [0.029, -0.002, 4.861], [0.01, 1.376, 6.81], [1.899, 2.753, 6.789], [1.918, 4.086, 4.852], [0.026, 5.454, 0.96], [0.011, 6.78, 2.901], [1.921, 8.149, 2.898], [1.898, 9.547, 0.988], [0.003, 5.441, 4.843], [0.011, 6.783, 6.784], [1.926, 8.15, 6.793], [1.944, 9.465, 4.845], [3.817, 0.034, 0.955], [3.828, 1.362, 2.902], [5.765, 2.695, 2.954], [5.783, 4.038, 0.983], [3.812, 10.856, 4.812], [3.83, 1.356, 6.774], [5.783, 2.723, 6.769], [5.763, 4.083, 4.854], [3.814, 5.347, 1.113], [3.829, 6.77, 2.955], [5.76, 8.101, 2.885], [5.783, 9.542, 0.975], [3.837, 5.439, 4.89], [3.831, 6.777, 6.817], [5.757, 8.105, 6.797], [5.735, 9.463, 4.839], [0.025, 0.024, 8.729], [0.011, 1.378, 10.644], [1.922, 2.734, 10.661], [1.919, 4.078, 8.73], [0.029, 0.022, 12.602], [0.003, 1.378, 14.563], [1.9, 2.747, 14.545], [1.916, 4.072, 12.601], [0.027, 5.453, 8.728], [0.013, 6.78, 10.666], [1.921, 8.149, 10.664], [1.917, 9.501, 8.729], [0.002, 5.433, 12.596], [0.003, 6.778, 14.535], [1.927, 8.134, 14.531], [1.941, 9.477, 12.601], [3.817, 0.003, 8.745], [3.828, 1.357, 10.665], [5.76, 2.698, 10.688], [5.762, 4.076, 8.734], [3.815, 10.863, 12.58], [3.838, 1.357, 14.544], [5.782, 2.742, 14.541], [5.767, 4.07, 12.599], [3.814, 5.443, 8.738], [3.829, 6.775, 10.663], [5.762, 8.099, 10.666], [5.765, 9.498, 8.734], [3.84, 5.422, 12.587], [3.839, 6.769, 14.511], [5.756, 8.117, 14.566], [5.741, 9.475, 12.607], [0.0, -0.023, 16.452], [-0.0, 1.349, 18.351], [1.909, 2.696, 18.371], [1.921, 4.085, 16.472], [-0.0, 0.051, 20.296], [0.001, 1.363, 22.26], [1.923, 2.721, 22.264], [1.898, 4.034, 20.3], [0.002, 5.439, 16.474], [-0.0, 6.788, 18.404], [1.917, 8.147, 18.404], [1.921, 9.484, 16.464], [0.001, 5.432, 20.327], [0.001, 6.792, 22.263], [1.805, 8.253, 22.259], [1.898, 9.543, 20.309], [3.841, -0.028, 16.496], [3.842, 1.351, 18.402], [5.773, 2.699, 18.369], [5.761, 4.085, 16.467], [3.841, 0.009, 20.339], [3.841, 1.358, 22.272], [5.76, 2.72, 22.261], [5.784, 4.034, 20.299], [3.839, 5.438, 16.435], [3.841, 6.789, 18.348], [5.765, 8.147, 18.413], [5.761, 9.484, 16.477], [3.841, 5.323, 20.165], [3.841, 6.781, 22.227], [5.877, 8.251, 22.259], [5.784, 9.543, 20.314], [-0.0, 0.031, 24.214], [-0.001, 1.358, 26.133], [1.903, 2.694, 26.133], [1.902, 4.048, 24.216], [0.002, 0.031, 28.051], [0.008, 1.361, 30.006], [1.922, 2.728, 30.006], [1.902, 4.048, 28.05], [0.0, 5.44, 24.202], [-0.001, 6.788, 26.136], [1.918, 8.147, 26.136], [1.903, 9.53, 24.218], [0.003, 5.44, 28.07], [0.01, 6.796, 30.008], [1.803, 8.271, 30.017], [1.902, 9.532, 28.05], [3.841, 0.004, 24.203], [3.842, 1.356, 26.136], [5.78, 2.698, 26.131], [5.78, 4.049, 24.212], [3.84, 0.002, 28.069], [3.833, 1.357, 30.0], [5.761, 2.701, 29.986], [5.781, 4.048, 28.051], [3.841, 5.345, 24.301], [3.842, 6.785, 26.136], [5.765, 8.15, 26.129], [5.779, 9.53, 24.214], [3.839, 5.344, 27.97], [3.831, 6.79, 30.04], [5.878, 8.238, 29.983], [5.781, 9.532, 28.043]]}, "run_times": ["r²SCAN+rVV10 relaxation of a strained layer in VASP, 2 runs (32 atoms): 726 to 734 s each on 16 vCPUs (AMD EPYC).", "r²SCAN and HSE06 levels of a strained layer in VASP, 2 runs (32 atoms): 373 to 751 s each on 16 vCPUs (AMD EPYC).", "r²SCAN levels of a strained layer, without and with spin–orbit coupling, in VASP, 2 runs (32 atoms): 277 to 279 s each on 16 vCPUs (AMD EPYC).", "r²SCAN relaxation of the superlattice in VASP (128 atoms): 712 s on 60 vCPUs (Intel Xeon)."]}